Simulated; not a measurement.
{"formula": "CsMo3Se3", "space_group": "P6_3/m", "property": "Raman spectrum", "method": {"name": "harmonic modes at Γ, from force constants by displacements in r²SCAN+rVV10", "program": "The DFT code, with our own scripts for the modes and their symmetries", "known_error": "In our tests on 8 metals, half of 23 measured Raman lines were met within 2.1%, but three were 13 to 15% off."}, "notes": ["Only a few kinds of bond are examined in naming a mode's motion, so it may also stretch others.", "The lines' areas aren't calculated."], "caution": "Some of these results are doubtful; see the notes after them.", "values": {"lines_allowed_by_symmetry": 11, "strongest_line_cm-1": null, "strongest_line_percent_of_area": null, "strongest_line_efficiency_1e-9_per_cm_per_sr": null, "total_efficiency_1e-9_per_cm_per_sr": null, "lines": [{"frequency_cm-1": 50, "symmetry": "Ag", "kinetic_energy_and_motion": "Se 74%, Mo 26%"}, {"frequency_cm-1": 66, "symmetry": "E2g", "kinetic_energy_and_motion": "Cs 98%"}, {"frequency_cm-1": 113, "symmetry": "E1g", "kinetic_energy_and_motion": "Se 85%"}, {"frequency_cm-1": 130, "symmetry": "E2g", "kinetic_energy_and_motion": "Se 97%"}, {"frequency_cm-1": 167, "symmetry": "E2g", "kinetic_energy_and_motion": "Se 81%, Mo 18%"}, {"frequency_cm-1": 202, "symmetry": "Ag", "kinetic_energy_and_motion": "Se 71%, Mo 29%; stretches Mo–Se"}, {"frequency_cm-1": 206, "symmetry": "Ag", "kinetic_energy_and_motion": "Se 54%, Mo 46%; stretches Mo–Se"}, {"frequency_cm-1": 219, "symmetry": "E2g", "kinetic_energy_and_motion": "Mo 93%"}, {"frequency_cm-1": 222, "symmetry": "E1g", "kinetic_energy_and_motion": "Mo 85%; stretches Mo–Se"}, {"frequency_cm-1": 296, "symmetry": "Ag", "kinetic_energy_and_motion": "Mo 98%"}, {"frequency_cm-1": 302, "symmetry": "E2g", "kinetic_energy_and_motion": "Mo 86%; stretches Mo–Se"}], "optical_modes_by_where_symmetry_allows_them": {"Raman": "4Ag + 2E1g + 5E2g", "infrared": "2Au + 4E1u", "neither Raman nor infrared": "3Bg + 4Bu + 2E2u"}}, "structure": {"cell": {"a": 9.565, "c": 4.482}, "sites": [["Cs", "2c", "1/3", "2/3", 0.25], ["Mo", "6h", 0.0244, 0.1698, 0.25], ["Se", "6h", 0.3395, 0.2891, 0.25]], "relaxed_in": "r²SCAN+rVV10", "starting_structure": "a calculated one from the Materials Project"}, "ground_state": {"method": "r²SCAN+rVV10", "program": "dft", "energy_above_hull_meV_per_atom": 0, "magnetic_order": "none"}, "notes_on_the_results": {"notes": ["In r²SCAN+rVV10 the crystal has no gap, so any laser would be in resonance.", "Its harmonic spectrum, by frozen waves, leaves it unsettled whether any mode is imaginary. The lowest came out at 73i cm⁻¹ at Γ. This metal's bands cross so steeply that the k-mesh of its ground state shows a gap. In our test on such a metal, KMo₃Se₃, a strongly imaginary mode vanished with three times the k-points along its chains.", "The remaining notes are on the crystal's structure and ground state.", "The ground state's bands, in r²SCAN+rVV10, touch or overlap only slightly, and that functional can close a real gap."]}, "run_times": {"this_property": ["r²SCAN+rVV10 finite-difference Γ-point phonons with their ground state (14 atoms, 297 k-points): 19 min on 16 vCPUs (Intel Xeon)."]}}